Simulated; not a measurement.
{"formula": "Ni2IrPt2", "space_group": "R-3m", "property": "relaxed structure and formation energy", "method": {"name": "r²SCAN", "program": "dft", "known_error": "On magnetic metals in our tests, it missed measured formation enthalpies by 0.08 eV per atom and volumes by 2% on average. Its competing phases and elements may have used any of our builds. Put on one zero, their energies agreed within 0.13 meV per atom in nine of ten, but about one magnetic run in fifty ended in another state."}, "notes": ["A learned potential took the relaxation's first steps, and DFT finished it. No distortion of lower symmetry was looked for, except any that an order of spins or orbitals brings, so the crystal may be unstable against one.", "The values with spin–orbit coupling rest on a further run, with no atom moved and the spins started along c. All the others leave it out.", "The hull is built from a list of measured and predicted phases of these elements, in the same method. Most of those were relaxed by a learned potential and then loosely by DFT, which in a few left the potential's cell as it was.", "In our tests the cohesive energies of 22 transition metals missed by 0.4 eV per atom on average, and a compound carries its elements' errors in proportion.", "The states at the Fermi level are averaged over about 0.1 eV.", "The formation energy is relative to ferromagnetic fcc Ni, fcc Ir and fcc Pt.", "Our list of phases has no other structure of this formula, so none was compared.", "r²SCAN can give a metal moments that are too large, or that the real one lacks, and can choose the wrong order."], "values": {"formation_energy_eV_per_atom": -0.001, "energy_above_hull_meV_per_atom": 104, "cohesive_energy_eV_per_atom": 5.56, "band_gap_eV": 0.0, "states_at_fermi_level_per_eV_per_atom": 1.29, "unenhanced_sommerfeld_coefficient_mJ_per_K2_per_mol_of_atoms": 3.03, "density_g_per_cm3": 17.19, "volume_Å3_per_atom": 13.52, "magnetic_order": "ferromagnetic", "kind_of_order_is_decided_in_this_method": true, "net_moment_μB_per_formula_unit": 3.03, "formation_energy_with_spin_orbit_eV_per_atom": -0.002, "band_gap_with_spin_orbit_eV": 0.0, "states_at_fermi_level_with_spin_orbit_per_eV_per_atom": 1.29, "dimensions_of_bonding": 3, "is_polar": false, "nearest_neighbours_Å": {"Ni–Ir": 2.58, "Ni–Pt": 2.63}, "neighbours": {"Ni": "3 Ir at 2.58 Å, 3 Pt at 2.63 Å and 6 Ni at 2.69 Å [anticuboctahedron]", "Ir": "6 Ni at 2.58 Å and 6 Ir at 2.69 Å [cuboctahedron]", "Pt": "3 Ni at 2.63 Å and 9 Pt (6 at 2.69 and 3 at 2.89 Å) [cuboctahedron]"}, "lowest_mixture_of_other_formulas": [{"formula": "NiPt", "space_group": "P4/mmm", "share_of_atoms": 0.8, "formation_energy_eV_per_atom": -0.132, "structure_is_from": "the Materials Project"}, {"formula": "Ir", "share_of_atoms": 0.2}], "energy_above_that_mixture_meV_per_atom": 104}, "structure": {"cell": {"a": 2.69, "c": 32.372}, "sites": [["Ni", "6c", 0, 0, 0.397], ["Ir", "3a", 0, 0, 0], ["Pt", "6c", 0, 0, 0.1291]], "relaxed_in": "r²SCAN", "before_relaxation": {"source": "a calculated one from the Alexandria database", "space_group": "R-3m", "cell": {"a": 2.715, "c": 32.532}, "sites": [["Ni", "6c", 0, 0, 0.3968], ["Ir", "3a", 0, 0, 0], ["Pt", "6c", 0, 0, 0.1292]]}}, "run_times": {"relaxation_and_ground_state": ["The learned potential PET-OMat, first guess at the structure, which DFT may not use (5 atoms): 18 s on 4 vCPUs (AMD EPYC).", "r²SCAN single point, 13 runs: from 9 s (5 atoms, 169 k-points, spin-polarised) to 40 s (5 atoms, 1,600 k-points, spin-polarised) on 4 vCPUs (Intel Xeon), summing to 4.6 min.", "r²SCAN single point, 8 runs (spin-polarised): from 8 s (10 atoms, 800 k-points) to 77 s (20 atoms, 400 k-points, light settings) on 16 vCPUs, summing to 3.7 min.", "r²SCAN relaxation, 5 runs (spin-polarised): from 6 s (5 atoms, 675 k-points, 5 steps) to 86 s (20 atoms, 180 k-points, 6 steps) on 16 vCPUs, summing to 2.5 min.", "r²SCAN single point with band energies (5 atoms, 1,600 k-points, bands at 315 k-points, spin-polarised): 18 s on 16 vCPUs (Intel Xeon).", "r²SCAN single point with density of states (5 atoms, 289 k-points, 2,312-point k-mesh for the density of states, spin-polarised): 32 s on 4 vCPUs (Intel Xeon).", "r²SCAN+SOC single point with density of states (5 atoms, 289 k-points, 2,312-point k-mesh for the density of states): 16 s on 16 vCPUs (AMD EPYC).", "Together these used 2.2 vCPU-hours."]}}